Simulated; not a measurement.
{"formula": "MgGa12Al6", "space_group": "R-3", "property": "plasma frequency and Fermi velocity", "method": {"name": "r²SCAN", "program": "The DFT code and BoltzTraP2 26.3.1", "known_error": "In our tests on 28 metals, its plasma frequencies missed the measured ones by 13% in the median and were mostly too high, most of all in the magnets Fe and FeSn, at 1.7 and 2.6 times the measured."}, "notes": ["The sums over the Fermi surface are at 300 K, without spin–orbit coupling. The plasma frequency is Drude's, unscreened. All electrons are taken to have one mean free path λ, which isn't calculated. Correlations that make electrons heavier are left out."], "caution": "Some of these results are doubtful; see the notes after them.", "values": {"plasma_frequency_eV": 8.43, "rms_fermi_velocity_1e5_m_per_s": 11.3, "resistivity_times_mean_free_path_1e-16_ohm_m2": 8.31, "lowest_plasma_frequency_eV": 8.36, "highest_plasma_frequency_eV": 8.57, "resistivity_times_mean_free_path_along_best_axis_1e-16_ohm_m2": 8.19, "resistivity_times_mean_free_path_along_worst_axis_1e-16_ohm_m2": 8.37}, "structure": {"cell": {"a": 12.589, "c": 7.082}, "sites": [["Mg", "3a", 0, 0, 0], ["Ga", "18f", 0.0134, 0.1413, 0.6636], ["Ga", "18f", 0.0652, 0.5611, 0.6697], ["Al", "18f", 0.0332, 0.2788, 0.3285]], "relaxed_in": "r²SCAN", "starting_structure": "a calculated one from the Alexandria database"}, "ground_state": {"method": "r²SCAN", "program": "dft", "energy_above_hull_meV_per_atom": 106, "magnetic_order": "none"}, "notes_on_the_results": {"notes": ["The plasma frequency is 8.36 eV in the ab plane and 8.57 along c, with a root mean square of 8.43. On their own k-mesh, these sums have 0.36 states per eV and atom at the Fermi level.", "The resistivity times λ is 8.37 × 10⁻¹⁶ Ω m² in the ab plane and 8.19 along c, with a harmonic mean of 8.31.", "These figures aren't quite converged: between the two densest k-meshes that were used, the lowest, the middle and the highest plasma frequency differ by 0.44, 0.44 and 0.43 eV, and their root mean square by 5%.", "A check of the slopes at some points suggests that the interpolation makes the plasma frequency about 4% too low."]}, "run_times": {"this_property": ["r²SCAN single point with band energies, 18 runs (19 atoms, 175 k-points): from 13 s (bands at 50 k-points) to 1.9 min (bands at 1,357 k-points) on 16 vCPUs, summing to 15 min.", "BoltzTraP2, band interpolation and Boltzmann transport, 5 runs (19 atoms, 17 bands): from 24 s (134 irreducible k-points) to 94 s (2,754 irreducible k-points) on 4 vCPUs, summing to 3.9 min.", "BoltzTraP2, band interpolation and Boltzmann transport (19 atoms, 17 bands, 8,143 irreducible k-points): 3.7 min on 32 vCPUs (Intel Xeon).", "Together these used 6.4 vCPU-hours."]}}